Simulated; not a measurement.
{"formula": "Cr4SbSe8", "space_group": "R-3m", "property": "Mössbauer parameters", "of": {"nucleus": "121Sb"}, "method": {"name": "r²SCAN", "program": "dft", "known_error": "In our tests its isomer shifts missed 16 measured ones by 0.5 mm/s on average, and its quadrupole couplings missed 83 measured ones of various elements, three of them Sb's, by 10% in the median."}, "notes": ["The parameters are for atoms at rest. Velocities are for the γ ray of 37.13 keV. The coupling is eQVzz, for the ground level's tabulated quadrupole moment Q of −543 mb (Stone, IAEA, INDC(NDS)-0833, 2021).", "The hyperfine field rests on the calculated magnetic order, leaves out its orbital and dipolar parts, and isn't given as a value. At Sb in Pd₂MnSb it was 15% too large (Phys. Rev. C 13, OSTI 7362589).", "The isomer shift is against InSb, from the density at the nucleus by a straight line that is fitted to the measured shifts of 16 sites. In our tests that line put InSb itself at +0.47 mm/s, and not at zero. How well it ranks similar crystals hasn't been tested.", "Spin–orbit coupling is left out, which can move the gradients at and beside Sb. In our tests it moved some heavy elements' by next to nothing, and Bi's in Bi₂Se₃ by over half.", "The gradients are those of the magnetic state, whose order, uneven filling of the orbitals or slight distortion can give a site a gradient or an asymmetry that the structure's symmetry forbids.", "The remaining notes are on the crystal's structure and ground state.", "Without a U, r²SCAN can turn an insulating sulfide or selenide with moments into a metal, as r²SCAN did GaV₄S₈ in our tests, though most such metals had no gap in HSE06 either.", "r²SCAN can give a metal moments that are too large, or that the real one lacks, and can choose the wrong order."], "structure": {"cell": {"a": 7.274, "c": 19.778}, "sites": [["Cr", "3a", 0, 0, 0], ["Cr", "9e", 0.5, 0, 0], ["Sb", "3b", 0, 0, 0.5], ["Se", "6c", 0, 0, 0.2609], ["Se", "18h", 0.1658, 0.8342, 0.5945]], "relaxed_in": "r²SCAN", "starting_structure": "a calculated one from the Alexandria database"}, "values": {"sites": {"Sb": {"isomer_shift_mm_per_s": -6.86, "quadrupole_coupling_mm_per_s": 2.92, "Vzz_1e21_V_per_m2": -6.65, "asymmetry": 0, "Vzz_axis": "along c", "contact_hyperfine_field_T": null}}}, "ground_state": {"method": "r²SCAN", "program": "dft", "energy_above_hull_meV_per_atom": 72, "magnetic_order": "ferromagnetic"}, "notes_on_the_results": {"notes": ["At Sb the calculation gives a contact hyperfine field of −108.3 T, counted as positive along the crystal's net spin moment.", "By Löwdin's projections, Sb's valence shell holds 1.87 s and 2.31 p electrons, of which the p orbital along the axis of Vzz holds 0.79 electrons, and the two across it 0.76 each on average. These counts move charge from anions to cations, so they compare only between sites with like neighbours, and to about 0.03 electron. In our tests an imbalance of under 0.2 electron followed the gradient poorly. In a few test crystals an s electron was worth about −19 mm/s of shift, and a p electron +1."]}, "run_times": {"this_property": ["r²SCAN single point with electric field gradients, 2 runs (13 atoms, spin-polarised): 40 s (9×9×9 k-mesh) and 49 s (7×7×7 k-mesh) on 16 vCPUs.", "r²SCAN single point (13 atoms, 400 k-points, spin-polarised): 30 s on 16 vCPUs (AMD EPYC).", "Together these used 32 vCPU-minutes."]}}